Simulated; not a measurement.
{"title": "The residual resistivity of TaC (rock salt) with Cl on sites of C, 2.9 for each 100 of all its sites, which is 6% of its C sites", "composition, at.%": {"Ta": 50.0, "C": 47.1, "Cl": 2.9}, "the perfect crystal": "TaC (rock salt), Fm-3m (225)", "series": ["The residual resistivity of TaC (rock salt) with Cl on sites of C", "The residual resistivity of TaC (rock salt) with defects, about 3 for each 100 of all the crystal's sites", "The residual resistivity of carbides with Cl on sites of C, about 3 for each 100 of all the crystal's sites"], "method": "The Kubo–Greenwood formula, summed by our own script on the levels and velocities of plane-wave PAW DFT in VASP 6.6.1, in r²SCAN, PBEsol and LDA, all on structures that PBEsol relaxed at 520 eV on 2×2×2 k-points. Each method has one self-consistent run on each cell, on 8 other inequivalent k-points, at 400 eV, with a Gaussian smearing of 0.1 eV and the PBE PAW datasets C, Cl and Ta. The runs have no spin, and no moments were tried. A periodic cell conducts perfectly by itself, so each one's conductivity, as a mean over directions, was summed with an added scattering rate η of 0.1 to 0.5 eV (a Lorentzian's half width), and fitted to 1/(ρ + aη) + cη. The result is the cells' mean ρ, and the extrapolation is our own. The atoms are at rest, so it leaves out phonons, as well as grain boundaries, surfaces, spin–orbit coupling and localisation beyond the cell.", "structures found by": "Three supercells of different shapes each had 104 Ta and 104 C sites. In each, 6 random C atoms were replaced by Cl. Each cell was shaken and relaxed on the learned potential PET-MAD, and PBEsol then relaxed its atoms and its cell. The disorder is frozen in, and wasn't annealed. We didn't calculate whether the crystal would hold so much, or would hold it in this form, so a real film may instead have other defects, clusters or a second phase.", "our tests": "We compared about 680 of our results with about 3 defects for each 100 sites, in PBEsol, with the dilute limit by another method and program, which they needn't match exactly. In hosts with ample carriers, about 530 defects with no spin gave a median of 0.99 times that limit, with four fifths between 0.78 and 1.22 times, and all between 0.3 and 2.5. Another 70 weak scatterers, whose limit is under 5 µΩ·cm, gave 0.8 to 2.3 times, and 34 that were run with spin 0.2 to 1.9. In semimetals and other hosts with few carriers, 46 gave 0.1 to 3.3 times. That leaves out the cases that we call unresolved and ten whose guests lay in another place, and no larger amount was compared. The functionals share these errors, so their spread is no bound on them.", "lab check": "This method narrowly passed its lab check on crystals. r²SCAN (or PBEsol, for three with moments) was off by a factor of 1.32 on average, where our limit for passing is 1.35, against the measured residual resistivities of 21 crystals with 2 to 26% of vacancies or solutes. It gave 0.6 to 1.3 times the measured value, but 3.5 times for one nitride whose perfect crystal is unstable. It put in the right order all ten pairs that differ only in amount, and whose measured values differ by over 20%. None had interstitials or exchanged atoms, and none was of NiAl, TiN, Ru, Mo, Rh or Ir.", "results": {"r²SCAN": {"the residual resistivity, in µΩ·cm": 43.6, "the same from each cell alone, µΩ·cm": [44.8, 49.9, 36.0], "the same from η of 0.2 to 0.6 eV, µΩ·cm": 45.2, "the same for the perfect crystal, which should give zero, µΩ·cm": 0.1, "states at the Fermi level, per eV and atom": 0.32, "the perfect crystal's states there": 0.31}, "PBEsol": {"the residual resistivity, in µΩ·cm": 43.0, "the same from each cell alone, µΩ·cm": [44.3, 48.6, 36.1], "the same from η of 0.2 to 0.6 eV, µΩ·cm": 44.6, "the same for the perfect crystal, which should give zero, µΩ·cm": 0.1, "states at the Fermi level, per eV and atom": 0.34, "the perfect crystal's states there": 0.32}, "LDA": {"the residual resistivity, in µΩ·cm": 43.2, "the same from each cell alone, µΩ·cm": [44.7, 48.6, 36.3], "the same from η of 0.2 to 0.6 eV, µΩ·cm": 44.8, "the same for the perfect crystal, which should give zero, µΩ·cm": 0.1, "states at the Fermi level, per eV and atom": 0.34, "the perfect crystal's states there": 0.32}}, "the methods' range, as % of their mean": 1, "the resistivity over the number of defects for each 100 of all the sites, µΩ·cm": {"r²SCAN": 15, "PBEsol": 15, "LDA": 15}, "each element's rough share of the states at the Fermi level within the atoms' spheres, in r²SCAN, %": {"Ta": 86, "C": 13, "Cl": 1}, "the relaxed cells, in PBEsol": {"density, g/cm³": 14.3, "the perfect crystal's density, g/cm³": 14.6, "swelling over the perfect crystal with as many sites, % by volume (unsure by 0.5 points or more)": 3.0, "the largest principal strain of any cell against the perfect crystal, at equal volumes, % (unsure by up to 2 points)": 0.2, "rms move of the atoms from their sites, Å": 0.13, "shortest and typical distance from an atom of the first element to the nearest of the second, Å": {"Cl–Cl": [2.77, 4.8], "Cl–C": [2.97, 3.08], "Cl–Ta": [2.33, 2.49], "C–C": [2.97, 3.11], "C–Ta": [1.99, 2.21], "Ta–Ta": [2.78, 3.0]}}, "the first cell": {"vectors, Å": [[6.717, -8.968, 6.737], [-11.23, -6.75, 0.002], [4.475, -6.72, -11.218]], "atoms, Å": [["C", -2.39, -17.97, -4.47], ["C", -2.26, -8.97, -8.97], ["C", 6.72, -15.7, -2.24], ["C", 8.95, -13.47, -2.31], ["C", -0.01, -17.94, -2.27], ["C", 2.32, -11.21, -6.75], ["C", 4.48, -8.97, -6.75], ["C", -4.49, -13.47, -6.73], ["C", 2.2, -13.36, -4.59], ["C", 4.47, -11.21, -4.48], ["C", -4.59, -15.72, -4.47], ["C", 2.23, -15.71, -2.24], ["C", 4.46, -13.45, -2.24], ["C", 6.69, -11.2, -2.23], ["C", -2.26, -15.72, -2.25], ["C", -4.48, -9.1, -6.63], ["C", 4.47, -15.61, 0.01], ["C", 6.81, -13.45, 0.01], ["C", -2.27, -17.96, 0.02], ["C", 0.0, -8.97, -6.73], ["C", 2.23, -6.72, -6.74], ["C", -6.84, -11.25, -6.73], ["C", -2.25, -13.47, -4.5], ["C", -0.05, -11.15, -4.5], ["C", 2.23, -9.03, -4.49], ["C", 4.45, -6.7, -4.57], ["C", -4.42, -11.22, -4.47], ["C", 0.0, -13.48, -2.25], ["C", 2.23, -11.23, -2.22], ["C", 4.46, -8.95, -2.22], ["C", -4.54, -13.47, -2.23], ["C", 0.0, -15.68, 0.1], ["C", 4.47, -11.3, 0.0], ["C", -4.53, -15.7, 0.01], ["C", -4.5, -6.73, -4.46], ["C", 4.37, -13.45, 2.27], ["C", 6.73, -11.21, 2.26], ["C", -2.28, -15.63, 2.25], ["C", -2.25, -8.97, -4.47], ["C", -0.01, -6.71, -4.48], ["C", -6.76, -8.99, -4.47], ["C", -2.26, -11.22, -2.16], ["C", -0.02, -8.96, -2.24], ["C", 2.23, -6.71, -2.25], ["C", -6.77, -11.24, -2.22], ["C", -2.28, -13.46, 0.0], ["C", 0.0, -11.22, 0.0], ["C", 2.23, -8.88, 0.01], ["C", -4.53, -11.23, 0.0], ["C", 0.0, -13.45, 2.25], ["C", 2.23, -11.22, 2.23], ["C", 4.46, -8.96, 2.25], ["C", -4.55, -13.48, 2.24], ["C", -6.75, -6.74, -2.24], ["C", 2.22, -13.46, 4.57], ["C", 4.48, -11.23, 4.5], ["C", -4.51, -15.74, 4.48], ["C", -4.51, -8.97, -2.23], ["C", -2.27, -6.73, -2.24], ["C", 0.01, -4.49, -2.25], ["C", -8.99, -9.01, -2.25], ["C", -2.26, -8.96, -0.01], ["C", -0.11, -6.74, 0.0], ["C", 2.25, -4.5, 0.1], ["C", -6.74, -8.9, 0.0], ["C", -2.27, -11.21, 2.18], ["C", -0.01, -8.97, 2.24], ["C", 2.24, -6.73, 2.26], ["C", -6.76, -11.26, 2.25], ["C", -2.27, -13.44, 4.5], ["C", -0.03, -11.21, 4.49], ["C", 2.24, -8.98, 4.48], ["C", 4.47, -6.76, 4.56], ["C", -0.01, -17.95, -6.7], ["C", -6.76, -4.48, -0.08], ["C", 6.78, -17.92, -4.47], ["C", 8.96, -15.73, -4.48], ["C", -0.03, -20.32, -4.49], ["C", -4.49, -6.73, 0.01], ["C", -2.25, -4.49, 0.01], ["C", -0.01, -2.26, 0.0], ["C", -8.99, -6.81, 0.0], ["C", -4.5, -8.98, 2.17], ["C", -2.26, -6.72, 2.23], ["C", 0.0, -4.49, 2.25], ["C", -4.52, -15.72, -8.96], ["C", 2.22, -15.71, -6.73], ["C", 4.48, -13.45, -6.74], ["C", 6.7, -11.22, -6.72], ["C", -2.24, -15.8, -6.69], ["C", 4.58, -15.68, -4.5], ["C", 6.71, -13.46, -4.48], ["C", -2.26, -13.44, -8.94], ["C", -0.03, -11.2, -8.96], ["C", 2.25, -8.98, -8.98], ["C", 4.49, -6.75, -8.98], ["C", -4.49, -11.22, -8.99], ["C", -0.03, -13.46, -6.73], ["Cl", 0.04, -15.8, -4.48], ["Cl", -2.24, -11.24, -6.74], ["Cl", 2.21, -13.47, -0.01], ["Cl", 2.23, -4.46, -4.46], ["Cl", 4.45, -6.72, -0.01], ["Cl", 2.13, -17.88, -4.46], ["Ta", 6.69, -13.45, -6.71], ["Ta", 2.19, -20.46, -4.5], ["Ta", 4.72, -17.91, -4.49], ["Ta", 6.71, -15.67, -4.49], ["Ta", 8.93, -13.5, -4.49], ["Ta", -0.05, -13.39, -8.96], ["Ta", 2.24, -11.21, -8.99], ["Ta", 4.49, -8.98, -8.98], ["Ta", -2.28, -17.91, -6.71], ["Ta", 0.02, -15.74, -7.02], ["Ta", 2.24, -13.5, -6.72], ["Ta", 4.45, -11.2, -6.74], ["Ta", -0.34, -18.26, -4.48], ["Ta", 2.53, -15.45, -4.51], ["Ta", 4.5, -13.43, -4.51], ["Ta", 6.71, -11.25, -4.47], ["Ta", 0.0, -20.22, -2.26], ["Ta", 2.23, -17.97, -1.95], ["Ta", 4.46, -15.69, -2.24], ["Ta", 6.69, -13.44, -2.26], ["Ta", -4.5, -13.47, -8.93], ["Ta", -2.28, -11.18, -9.26], ["Ta", -0.01, -9.0, -8.93], ["Ta", 2.25, -6.77, -8.99], ["Ta", -4.53, -15.75, -6.75], ["Ta", -2.23, -13.77, -6.7], ["Ta", 0.28, -11.2, -6.75], ["Ta", 2.25, -8.95, -6.78], ["Ta", 4.44, -6.74, -6.7], ["Ta", -2.55, -15.73, -4.44], ["Ta", -0.07, -13.18, -4.53], ["Ta", 2.25, -11.17, -4.49], ["Ta", 4.51, -9.0, -4.5], ["Ta", -2.28, -17.9, -2.24], ["Ta", 0.04, -15.7, -1.95], ["Ta", 2.21, -13.48, -2.53], ["Ta", 4.44, -11.24, -2.23], ["Ta", -0.07, -18.0, 0.07], ["Ta", 2.25, -15.96, 0.05], ["Ta", 4.72, -13.45, 0.0], ["Ta", 6.76, -11.23, 0.03], ["Ta", -4.75, -11.25, -6.75], ["Ta", -2.21, -8.72, -6.7], ["Ta", 0.03, -6.72, -6.71], ["Ta", 8.97, -13.46, -0.27], ["Ta", -4.48, -13.45, -4.52], ["Ta", -2.31, -11.2, -4.2], ["Ta", -0.05, -9.02, -4.5], ["Ta", 2.19, -7.0, -4.52], ["Ta", -4.57, -15.71, -2.19], ["Ta", -2.25, -13.52, -2.28], ["Ta", 0.04, -11.22, -2.18], ["Ta", 2.25, -8.94, -2.22], ["Ta", 4.45, -6.7, -2.54], ["Ta", -2.29, -15.72, -0.01], ["Ta", -0.29, -13.42, 0.02], ["Ta", 2.22, -10.95, 0.01], ["Ta", 4.48, -9.23, 0.02], ["Ta", -2.28, -17.66, 2.26], ["Ta", 0.01, -15.66, 2.23], ["Ta", 2.24, -13.46, 2.53], ["Ta", 4.43, -11.22, 2.25], ["Ta", -6.49, -11.22, -4.47], ["Ta", -4.47, -8.98, -4.49], ["Ta", -2.28, -6.71, -4.47], ["Ta", -0.27, -4.47, -4.48], ["Ta", -4.55, -11.23, -2.18], ["Ta", -2.26, -8.94, -2.23], ["Ta", -0.01, -6.69, -2.27], ["Ta", 2.26, -4.51, -1.94], ["Ta", -4.27, -13.46, 0.0], ["Ta", -2.28, -11.18, 0.0], ["Ta", -0.04, -8.98, 0.0], ["Ta", 1.94, -6.76, 0.02], ["Ta", -4.57, -15.68, 2.24], ["Ta", -2.28, -13.51, 2.27], ["Ta", 0.04, -11.24, 2.21], ["Ta", 2.25, -8.92, 2.26], ["Ta", 4.46, -6.74, 2.53], ["Ta", -2.27, -15.71, 4.49], ["Ta", -0.08, -13.42, 4.54], ["Ta", 2.24, -11.2, 4.48], ["Ta", 4.49, -9.03, 4.5], ["Ta", -6.77, -9.0, -2.29], ["Ta", -4.52, -6.75, -2.22], ["Ta", -2.23, -4.48, -2.22], ["Ta", 0.03, -2.29, -2.26], ["Ta", -6.73, -10.94, 0.02], ["Ta", -4.48, -8.95, 0.04], ["Ta", -2.24, -6.73, -0.01], ["Ta", -0.04, -4.48, 0.02], ["Ta", -4.57, -11.3, 2.2], ["Ta", -2.23, -8.93, 2.21], ["Ta", -0.02, -6.71, 2.26], ["Ta", 2.26, -4.52, 2.23], ["Ta", -4.47, -13.47, 4.51], ["Ta", -2.26, -11.19, 4.2], ["Ta", 0.0, -9.0, 4.47], ["Ta", -9.01, -8.95, 0.02], ["Ta", -6.73, -6.78, -0.01], ["Ta", -4.47, -4.51, -0.03], ["Ta", -2.26, -2.26, 0.01], ["Ta", 6.7, -8.99, 6.71], ["Ta", -6.77, -8.99, 2.25]]}, "run_times": ["relaxations with the learned potential PET-MAD, and not DFT, 4 runs (208 atoms): 41 to 57 s each on 4 vCPUs (AMD EPYC).", "PBEsol relaxation, in VASP, 4 runs (208 atoms): 468 to 2,546 s each on 32 vCPUs (AMD EPYC, Intel Xeon).", "r²SCAN single point with optical matrix elements, in VASP, 6 runs (208 atoms): 1,004 to 1,957 s each on 32 vCPUs (AMD EPYC, Intel Xeon).", "PBEsol single point with optical matrix elements, in VASP, 6 runs (208 atoms): 756 to 1,639 s each on 32 vCPUs (AMD EPYC, Intel Xeon).", "LDA single point with optical matrix elements, in VASP, 6 runs (208 atoms): 655 to 1,578 s each on 32 vCPUs (AMD EPYC)."]}